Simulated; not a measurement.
{"material": "amorphous Si₈₂H₁₃C₅ at 2.339 g/cm³", "family": "covalent amorphous films", "design": {"base": "Si", "second": "C", "second_percent": 5, "third": "H", "third_percent": 13, "fourth": null, "fourth_percent": 0, "packing": 102}, "nominal_atomic_percent": {"C": 5.0, "H": 13.0, "Si": 82.0}, "method": "One cell of this glass, which learned potentials quenched from the melt and DFT then relaxed. One cell's values scatter about the glass's. Springs hindered gas molecules from forming while it was hot, and where there is Si they also hinder any O from bonding to C or H. The density is an input. So fast a quench leaves far more dangling bonds than a real film has, and the composition may really crystallise or unmix. VASP then calculated the cells in r²SCAN+rVV10 at one k-point, without spin. A cell counts as relaxed if no force is over 0.15 eV/Å. A learned potential proposes how the ions follow a strain or a field, and directions in which it slides are pinned. That can leave one cell's modulus a fifth too high. The moduli are Voigt's averages, an upper bound. Neighbours are counted within 0.4 Å of the sum of their covalent radii but not across four-membered rings, and their means are over the atoms other than hydrogen. The mean bond length averages each kind of bond's median, and leaves out bonds to hydrogen. The formation energy is from the elements' crystals and molecules, whose runs had their own cutoff and k-meshes, with no correction. The electrons' responses are plain r²SCAN's. The spectrum is of independent electrons on a finer mesh, with the empty bands raised by HSE06's shift. The index is at 633 nm, from ε∞ in a finite field, with that spectrum's dispersion. A defect's absorption can pull a cell's index below √ε∞.", "check_against_measurements": {"summary": "Against measurements on deposited films, at their measured densities, this method's mean error, and its root-mean-square error in a change, were: Young's modulus 15% high and 31% (9 cases, and 4 with no value); index 31% high and 76% (10 cases, and 7 with no value); dielectric constant κ 4% low and 23% (13 cases, and 1 with no value). Over amorphous materials of all sorts, they were 1% high and 2% for 50 bond lengths, and 1% high and 13% for 53 coordination numbers. The index did no better than predicting no change. No formation energy or thermal conductivity was compared.", "properties": {"Young's modulus": {"bar": "missed, with an error in a change of 31%, against a bar of 22% and 143% for predicting no change", "least_change_taken_as_resolved": "37%"}, "dielectric constant κ": {"bar": "missed, with an error in a change of 23%, against a bar of 15% and 40% for predicting no change", "least_change_taken_as_resolved": "27%"}, "mean bond length": {"bar": "missed, with an error in a change of 2.7% among films, against a bar of 2% and 22% for predicting no change", "least_change_taken_as_resolved": "4%"}, "mean coordination number": {"bar": "missed, with an error in a change of 13% (15% among films), against a bar of 10% and 69% for predicting no change", "least_change_taken_as_resolved": "17%"}}, "failed": {"refractive index": "an error in a change of 76%, against a bar of 3.5% and 18% for predicting no change"}}, "atoms_in_the_cell": {"C": 5, "H": 14, "Si": 88}, "density_g_per_cm3": 2.339, "youngs_modulus_gpa": 114.653, "mean_coordination": 4.0, "mean_bond_length_angstrom": 2.305, "formation_energy_ev_per_atom": 0.245, "pressure_gpa": 2.016, "bulk_modulus_gpa": 79.456, "shear_modulus_gpa": 45.515, "failures": [], "structure_from_the_learned_potential": {"cubic_cell_side_angstrom": 12.181, "positions_angstrom": {"C": [[6.471, 4.411, 7.498], [3.403, 4.443, 7.406], [3.688, 1.921, 9.42], [1.939, 4.027, 9.974], [4.91, 4.637, 10.53]], "H": [[1.192, 4.088, 9.182], [1.063, 1.313, 10.185], [11.819, 2.645, 9.187], [7.265, 4.077, 6.84], [9.288, 4.573, 7.772], [6.25, 3.569, 8.151], [2.709, 6.794, 8.727], [7.628, 4.082, 9.907], [7.711, 2.319, 9.452], [8.991, 3.115, 5.952], [0.348, 12.015, 11.387], [1.111, 3.031, 7.472], [6.86, 5.236, 8.091], [9.712, 1.621, 9.024]], "Si": [[8.036, 5.612, 4.471], [10.517, 11.389, 1.51], [1.733, 2.465, 4.666], [10.119, 2.101, 3.72], [9.711, 7.503, 1.642], [0.601, 11.199, 3.991], [4.014, 3.766, 1.575], [6.783, 8.536, 6.266], [10.746, 10.29, 3.508], [4.252, 9.646, 8.979], [6.834, 1.43, 2.517], [5.095, 2.633, 3.341], [3.326, 1.009, 7.802], [11.557, 5.184, 5.832], [1.782, 9.569, 8.702], [7.798, 7.436, 2.994], [7.306, 2.783, 0.694], [4.906, 7.251, 6.644], [7.579, 12.104, 7.64], [2.773, 7.786, 5.886], [3.926, 11.394, 4.737], [8.701, 7.08, 6.329], [1.846, 5.53, 11.06], [0.06, 7.059, 11.058], [11.571, 0.233, 6.964], [2.248, 2.564, 0.612], [3.977, 6.329, 10.864], [6.745, 5.093, 10.532], [9.32, 2.117, 11.925], [2.298, 6.046, 7.507], [6.882, 1.553, 6.084], [5.768, 4.644, 4.325], [5.041, 1.352, 10.559], [9.519, 5.263, 1.01], [1.545, 11.545, 7.527], [0.791, 6.206, 0.918], [1.49, 10.953, 1.811], [3.069, 9.242, 2.029], [10.141, 10.249, 10.614], [5.087, 10.153, 3.153], [3.692, 3.871, 9.23], [8.771, 12.175, 11.035], [11.959, 4.754, 2.435], [2.103, 10.215, 5.592], [3.33, 8.383, 12.059], [4.839, 9.884, 11.204], [10.759, 5.813, 9.772], [4.874, 7.451, 8.965], [8.874, 9.003, 0.014], [9.738, 4.408, 3.232], [2.593, 6.433, 3.992], [4.995, 4.951, 6.502], [3.353, 1.166, 3.636], [12.128, 10.724, 12.013], [4.619, 11.96, 0.01], [5.113, 0.078, 6.493], [7.065, 9.317, 4.138], [6.651, 8.421, 11.76], [10.879, 2.052, 8.213], [11.311, 8.088, 3.259], [2.445, 2.91, 6.802], [4.469, 5.805, 2.702], [9.078, 7.209, 8.686], [10.194, 9.281, 8.469], [8.223, 0.876, 4.295], [12.026, 1.12, 4.827], [2.159, 2.261, 10.509], [10.674, 1.506, 1.557], [5.222, 3.278, 11.841], [1.29, 9.03, 10.957], [1.372, 7.727, 2.569], [8.846, 10.82, 4.699], [10.945, 7.439, 5.52], [1.108, 4.65, 4.311], [9.581, 11.026, 6.979], [7.02, 7.251, 9.784], [2.881, 0.529, 1.431], [7.176, 0.949, 9.651], [0.019, 3.096, 0.842], [0.026, 6.014, 7.921], [10.608, 4.057, 11.457], [6.006, 10.344, 7.569], [6.182, 11.598, 1.658], [7.272, 5.101, 0.611], [6.123, 6.953, 1.449], [10.04, 3.715, 6.819], [12.147, 8.341, 7.517], [8.302, 11.072, 0.852]]}}, "structure_relaxed_by_dft": {"cubic_cell_side_angstrom": 12.181, "positions_angstrom": {"C": [[6.468, 4.45, 7.506], [3.385, 4.438, 7.384], [3.66, 1.894, 9.411], [1.926, 4.017, 9.974], [4.922, 4.615, 10.515]], "H": [[1.184, 4.107, 9.172], [1.028, 1.299, 10.188], [11.806, 2.632, 9.198], [7.307, 4.177, 6.871], [9.355, 4.611, 7.795], [6.268, 3.588, 8.147], [2.715, 6.827, 8.732], [7.688, 4.132, 9.872], [7.699, 2.336, 9.464], [8.95, 3.151, 5.996], [0.339, 12.078, 11.405], [1.082, 3.003, 7.431], [6.79, 5.293, 8.125], [9.677, 1.618, 8.998]], "Si": [[8.011, 5.614, 4.465], [10.465, 11.413, 1.534], [1.736, 2.436, 4.63], [10.115, 2.095, 3.73], [9.715, 7.508, 1.66], [0.581, 11.201, 3.969], [3.968, 3.758, 1.547], [6.773, 8.561, 6.257], [10.733, 10.257, 3.508], [4.275, 9.648, 8.984], [6.841, 1.447, 2.538], [5.059, 2.631, 3.3], [3.314, 1.004, 7.773], [11.589, 5.162, 5.814], [1.811, 9.554, 8.699], [7.794, 7.457, 3.0], [7.287, 2.777, 0.699], [4.909, 7.259, 6.627], [7.651, 12.071, 7.698], [2.776, 7.803, 5.88], [3.95, 11.424, 4.755], [8.689, 7.083, 6.325], [1.856, 5.517, 11.08], [0.058, 7.069, 11.07], [11.584, 0.223, 6.967], [2.217, 2.546, 0.614], [3.996, 6.32, 10.841], [6.758, 5.101, 10.506], [9.301, 2.127, 11.926], [2.301, 6.048, 7.514], [6.959, 1.528, 6.164], [5.738, 4.631, 4.305], [5.023, 1.338, 10.55], [9.511, 5.271, 1.03], [1.55, 11.537, 7.519], [0.764, 6.2, 0.916], [1.483, 10.909, 1.807], [3.105, 9.205, 2.025], [10.16, 10.242, 10.635], [5.068, 10.186, 3.132], [3.682, 3.857, 9.214], [8.768, 0.01, 11.047], [11.968, 4.772, 2.478], [2.123, 10.235, 5.563], [3.348, 8.377, 12.043], [4.861, 9.873, 11.208], [10.76, 5.823, 9.778], [4.88, 7.452, 8.945], [8.891, 9.005, 0.044], [9.744, 4.417, 3.267], [2.623, 6.427, 4.003], [4.988, 4.952, 6.488], [3.353, 1.141, 3.613], [12.135, 10.779, 12.026], [4.599, 11.948, 12.165], [5.133, 0.088, 6.518], [7.043, 9.333, 4.125], [6.665, 8.409, 11.779], [10.868, 2.041, 8.218], [11.336, 8.057, 3.259], [2.425, 2.888, 6.772], [4.469, 5.797, 2.656], [9.072, 7.21, 8.689], [10.243, 9.255, 8.478], [8.217, 0.875, 4.316], [12.01, 1.114, 4.826], [2.129, 2.246, 10.497], [10.652, 1.521, 1.555], [5.206, 3.245, 11.839], [1.288, 9.028, 10.946], [1.401, 7.701, 2.569], [8.831, 10.814, 4.699], [10.956, 7.412, 5.522], [1.159, 4.632, 4.302], [9.619, 10.988, 6.994], [7.01, 7.275, 9.776], [2.857, 0.496, 1.4], [7.165, 0.961, 9.676], [0.005, 3.11, 0.873], [0.032, 5.97, 7.931], [10.596, 4.066, 11.483], [6.008, 10.367, 7.58], [6.155, 11.64, 1.633], [7.285, 5.097, 0.576], [6.147, 6.933, 1.449], [10.055, 3.718, 6.825], [12.171, 8.285, 7.536], [8.274, 11.089, 0.845]]}}, "run_times": ["melt and quenches on learned NEPs in LAMMPS, and an anneal on PET-MAD-S 1.6, 6 runs (107 to 110 atoms): 2,586 to 2,745 s each on 4 vCPUs (Intel Xeon).", "r²SCAN+rVV10 relaxation in VASP, 6 runs (107 to 110 atoms): 412 to 1,382 s each on 16 vCPUs (AMD EPYC).", "r²SCAN response to a field in VASP, 3 runs (108 to 110 atoms): 2,146 to 4,926 s each on 16 vCPUs (AMD EPYC).", "r²SCAN+rVV10 force constants in VASP, 3 runs (108 to 110 atoms): 505 to 792 s each on 16 vCPUs (AMD EPYC, Intel Xeon).", "r²SCAN+rVV10 elastic constants in VASP, 6 runs (107 to 110 atoms): 598 to 3,311 s each on 16 vCPUs (AMD EPYC, Intel Xeon).", "HSE06 levels in VASP, 4 runs (107 to 110 atoms): 100 to 308 s each on 16 vCPUs (AMD EPYC).", "r²SCAN optical spectrum in VASP, 4 runs (107 to 110 atoms): 322 to 884 s each on 16 vCPUs (AMD EPYC, Intel Xeon).", "r²SCAN response to a field in VASP, with no result: 61 s on 16 vCPUs (Intel Xeon)."]}